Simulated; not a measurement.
{"formula": "MnAl", "space_group": "P4/nmm", "property": "magnetocrystalline anisotropy and orbital moments", "method": {"name": "r²SCAN with spin–orbit coupling, in the projected form, by second variation, summed by tetrahedra", "program": "dft", "known_error": "On 20 ferromagnetic metals in our tests, given their measured structures and orders, it had the measured easy direction for 16 and the anisotropy constant within a factor of two for 10, but another order can reverse its sign. r²SCAN has no unique form for spins that can tilt. On 60 random magnets with small cells, in the DFT code but with smearing, older PAW data and coarser k-meshes, the spin–orbit part in its multicollinear form, which we trust less, differed from the projected form's by a median of 21%, and had the other sign for 6. In the projected form, second variation came within 10% of self-consistent runs for 56 of the 58 of those that had both."}, "notes": ["In the calculated order, spins are opposed in half of the Mn–Mn pairs at 2.62 Å and in half at 3.15 Å. The real crystal's pattern can be another.", "The anisotropy is for 0 K, and includes the dipolar energy. We haven't tested the orbital moments against measurements.", "The remaining notes are on the crystal's structure and ground state.", "r²SCAN can give a metal moments that are too large, or that the real one lacks, and can choose the wrong order.", "r²SCAN's large moments on Mn made several metals' volumes over 5% too large in our tests."], "caution": "The crystal's structure or ground state is in some doubt; see the notes after the results.", "values": {"anisotropy_constant_MJ_per_m3": 0.11, "anisotropy_energy_meV_per_magnetic_atom": 0.02, "easy_axis": "a", "hard_axis": "[0 1 0.22]", "direction_is_clear_of_the_k_point_error": true, "orbital_moments_μB": {"spins along a": {"Mn": 0.012}, "spins along [0 −0.72 1]": {"Mn": 0.011}}}, "measured": ["Measured on MnAl (tetragonal, P4/mmm): magnetic anisotropy constant 1.7 MJ/m³.", "Measured on MnAl (L1_0, P4/mmm): magnetic anisotropy constant 1.7 MJ/m³ (K1).", "Measured on MnAl (phase not stated): magnetic anisotropy constant 1.7 MJ/m³ (298 K)."], "structure": {"origin_choice": 2, "cell": {"a": 3.153, "c": 5.702}, "sites": [["Mn", "2c", 0.25, 0.25, 0.1204], ["Al", "2c", 0.25, 0.25, 0.6392]], "relaxed_in": "r²SCAN", "starting_structure": "a calculated one from the Alexandria database"}, "ground_state": {"method": "r²SCAN", "program": "dft", "energy_above_hull_meV_per_atom": 169, "magnetic_order": "antiferromagnetic"}, "notes_on_the_results": {"notes": ["Spin–orbit coupling is added to the collinear state by second variation. In r²SCAN the spin moments within atomic spheres are Mn ±3.21, Al ±0.04 μB.", "The easiest direction is a. Spins along [0 −0.72 1] cost 0.0196 meV per magnetic atom more, and along [0 1 0.22], the hardest, 0.1230. The barrier between the first two is K = 0.111 MJ/m³, to within about 0.005 from the k-points and how they are summed. The order has less symmetry than the crystal, and this is for the domain whose spins are reversed by the shortest step along b and kept by that along a.", "In meV per magnetic atom, the energy along [0 −0.72 1] less that along a is made of +0.0129 from spin–orbit coupling in second variation with smearing, +0.0012 from removing the smearing and +0.0055 from the dipolar fields between the atoms (without a sample's shape). Half the change in each element's spin–orbit energy is Mn +0.0108, Al +0.0020. That splits what two elements cause together equally between them, and would add up to the first part if second order were exact.", "Orbital moments are means over a site's atoms, projected on orthogonalised (Löwdin) atomic orbitals, in second variation, and positive where parallel to the atom's spin.", "The dipolar part is summed over the spin density of the run without spin–orbit coupling. It leaves out each atom's field on itself, taking an atom to be all the points that lie nearest to it. With touching spheres as the atoms, it would be +0.0024 meV per magnetic atom, in place of +0.0055.", "In its projected form, r²SCAN sees the spin density only along the direction that is being tested, so a tilt of the spins away from that direction has no exchange field.", "The finest k-mesh has 2,880 points. The directions' energies are summed on it by tetrahedra, which have no smearing but converge more slowly with the k-mesh. The density, the spin and orbital moments and the elements' shares have a Gaussian smearing of 0.1 eV. The PAW data and the cutoff, of 528 eV, are the defaults of the DFT code.", "The remaining notes are on the crystal's structure and ground state.", "The crystal lies 169 meV per atom above another structure of this formula, one from the Materials Project in space group P4/mmm.", "In its magnetic order, a distortion strains the crystal by up to 1.3% and shifts atoms by up to 0.05 Å, which is averaged out in the structure that is given."]}, "run_times": {"this_property": ["r²SCAN single point (8 atoms, 360 k-points, spin-polarised): 27 s on 4 vCPUs (Intel Xeon).", "NumPy and SciPy, dipolar sum over the spin density: 5 s on 4 vCPUs (Intel Xeon).", "r²SCAN single point with force-theorem magnetic anisotropy, continued from the converged state (8 atoms, 360 k-points, 2,880-point k-mesh for the non-self-consistent bands, spin-polarised): 7.2 min on 4 vCPUs (Intel Xeon).", "Together these used 31 vCPU-minutes."]}}